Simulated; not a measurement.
{"formula": "Ba2BiScO5", "space_group": "Cmc2_1", "property": "piezoelectric response", "method": {"name": "r²SCAN, from the Berry phases and stresses of strained cells, the Born charges and the vibrations at Γ, at 0 K", "program": "dft", "known_error": "In our tests of r²SCAN on three crystals like wurtzite, d₃₃ was 2 to 20% from the measured one, and a soft crystal's coefficients, or those whose electrons' and atoms' parts largely cancel, can be much further off."}, "notes": ["The values leave out spin–orbit coupling.", "The remaining notes are on the crystal's structure and ground state.", "With spin–orbit coupling a gap in r²SCAN is usually too narrow, so it needn't be nearer the real one than the gap without."], "caution": "Some of these results are doubtful; see the notes after them.", "structure": {"cell": {"a": 3.636, "b": 15.029, "c": 11.19}, "sites": [["Ba", "4a", 0, 0.1057, 0], ["Ba", "4a", 0, 0.1351, 0.3874], ["Bi", "4a", 0, 0.2118, 0.6801], ["Sc", "4a", 0, 0.4712, 0.2291], ["O", "4a", 0, 0.0655, 0.6557], ["O", "4a", 0, 0.286, 0.0397], ["O", "4a", 0, 0.3293, 0.3048], ["O", "4a", 0, 0.3995, 0.6796], ["O", "4a", 0, 0.4932, 0.8986]], "relaxed_in": "r²SCAN", "starting_structure": "a calculated one from the Alexandria database"}, "values": {"largest_longitudinal_e_C_per_m2": null, "largest_longitudinal_d_pC_per_N": null, "largest_shear_d_pC_per_N": null, "size_of_hydrostatic_d_pC_per_N": null, "largest_longitudinal_g_mV_m_per_N": null, "largest_thickness_coupling_k2_percent": null, "largest_shear_thickness_coupling_k2_percent": null, "largest_clamped_film_e31f_C_per_m2": null, "largest_harvesting_figure_GPa": null, "e_C_per_m2": null, "d_pC_per_N": null}, "ground_state": {"method": "r²SCAN", "program": "dft", "energy_above_hull_meV_per_atom": 99, "magnetic_order": "none"}, "notes_on_the_results": {"notes": ["No reliable coefficients were found. A vibration at Γ is imaginary, at 125i cm⁻¹, so in r²SCAN the crystal would distort, unless zero-point motion or heat holds it. The response to a strain is given only at a minimum. That vibration's kinetic energy is 62% O and 33% Bi. Moving the atoms along the vibration at 125i cm⁻¹ would lower the space group to Cc.", "The remaining notes are on the crystal's structure and ground state.", "Without spin–orbit coupling, a wide gap in r²SCAN of an oxide of Bi is typically within about 10% of the measured edge of absorption."]}, "run_times": {"this_property": ["r²SCAN DFPT Γ-point phonons, permittivity and Born charges with their ground state (18 atoms, 81 k-points, further k-points of its own for the field's response): 2.5 min on 16 vCPUs (Intel Xeon)."]}}